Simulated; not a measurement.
{"formula": "Sb2S3", "space_group": "C2/m", "property": "Seebeck coefficient against doping and temperature", "of": {"carriers": "holes"}, "method": {"name": "Boltzmann equation at a constant relaxation time, on r²SCAN's bands with spin–orbit coupling and without rVV10", "program": "The DFT code and BoltzTraP2 26.3.1", "known_error": "In our only tests with gaps over 1 eV in r²SCAN, on three oxides and TiCoSb, whose gaps reach 2.2 eV, it fell short of all 14 measured coefficients, typically by a third. Our checks add no k-points between the lines that a note describes, so a value can occasionally be off by several times what they show, above all where many bands cross near an edge, as in a supercell."}, "notes": ["Each mass is that of one parabolic band with as many holes and the same conductivity or Seebeck coefficient.", "The values without an axis are for grains of all orientations side by side. In so low a symmetry the axes are the conductivity's principal ones, which are found anew at each doping and temperature.", "While one sign of carrier conducts, the coefficient depends on how the relaxation time changes with energy, and not on its length. The second set of values has scattering in proportion to the density of states, which in doped crystals missed measurements by more, nearly always falling short, and sometimes had the wrong sign.", "The highest power factor is sought among the dopings of 10¹⁷ to 10²¹ per cm³ that give the coefficient the carriers' own sign, and leave the Fermi level within 0.5 eV of the gap.", "Doping only moves the Fermi level in the static crystal's bands, which is crude at 10²¹ per cm³. Phonon drag and polarons are left out, and whether the crystal can be so doped or so heated isn't calculated.", "The remaining notes are on the crystal's structure and ground state.", "The gap in r²SCAN+rVV10 is typically 20 to 30% too narrow, by our tests."], "caution": "Some of these results are doubtful; see the notes after them.", "structure": {"cell": {"a": 13.762, "b": 3.805, "c": 11.176, "beta": 80.95}, "sites": [["Sb", "4i", 0.1284, 0, 0.4894], ["Sb", "4i", 0.2847, 0, 0.8319], ["S", "4i", 0.1342, 0, 1.0729], ["S", "4i", 0.2925, 0, 0.3682], ["S", "4i", 0.4263, 0, 0.6556]], "relaxed_in": "r²SCAN+rVV10", "starting_structure": "a guess, made by putting other elements into a known structure and scaling its cell"}, "values": {"net_doping_per_cm3": [1e+18, 1e+19, 1e+20, 1e+21], "seebeck_coefficient_microvolt_per_K": {"300 K": [540, 343, null, 59], "600 K": [643, 446, 254, 103], "900 K": [688, 508, 313, 140]}, "seebeck_coefficient_with_scattering_by_density_of_states_microvolt_per_K": {"300 K": [496, 299, null, 26], "600 K": [575, 377, 184, 45], "900 K": [560, 432, 238, 73]}, "seebeck_coefficient_by_axis_microvolt_per_K": {"best conducting": {"300 K": [null, null, null, null], "600 K": [null, null, null, 118], "900 K": [null, null, null, 151]}, "second": {"300 K": [558, 361, 177, null], "600 K": [667, 469, 277, null], "900 K": [null, null, null, null]}, "third": {"300 K": [null, null, null, null], "600 K": [null, null, null, null], "900 K": [null, null, null, null]}}, "conductivity_over_relaxation_time_1e18_per_ohm_m_s": {"300 K": [null, null, null, null], "600 K": [null, null, null, null], "900 K": [null, null, null, null]}, "conductivity_over_relaxation_time_by_axis_1e18_per_ohm_m_s": {"best conducting": {"300 K": [null, null, null, 27], "600 K": [null, null, null, 26], "900 K": [null, null, null, 24]}, "second": {"300 K": [0.028, 0.28, 2.9, null], "600 K": [0.028, 0.28, 2.8, null], "900 K": [0.026, 0.26, null, null]}, "third": {"300 K": [null, null, null, null], "600 K": [null, null, null, null], "900 K": [null, null, null, null]}}, "undoped_seebeck_coefficient_microvolt_per_K": {"600 K": null, "900 K": null}, "undoped_seebeck_coefficient_with_scattering_by_density_of_states_microvolt_per_K": {"600 K": -928, "900 K": -622}, "undoped_seebeck_coefficient_by_axis_microvolt_per_K": {"best conducting": {"600 K": -629, "900 K": -449}, "second": {"600 K": null, "900 K": null}, "third": {"600 K": null, "900 K": null}}, "undoped_conductivity_over_relaxation_time_1e18_per_ohm_m_s": {"600 K": null, "900 K": null}, "undoped_conductivity_over_relaxation_time_by_axis_1e18_per_ohm_m_s": {"best conducting": {"600 K": 6.3e-05, "900 K": 0.0068}, "second": {"600 K": null, "900 K": null}, "third": {"600 K": null, "900 K": null}}, "undoped_carriers_of_each_sign_per_cm3": {"600 K": 510000000000000.0, "900 K": 5.8e+16}, "fermi_level_below_the_valence_band_top_eV": {"300 K": [-0.1, -0.04, 0.04, 0.19], "600 K": [-0.26, -0.14, -0.01, 0.17], "900 K": [-0.45, -0.27, -0.09, 0.14]}, "conductivity_mass_in_electron_masses": {"300 K": [null, null, null, null], "600 K": [null, null, null, null], "900 K": [null, null, null, null]}, "seebeck_mass_in_electron_masses": {"300 K": [1.4, 1.4, null, 2.0], "600 K": [1.6, 1.6, 1.6, 1.9], "900 K": [1.7, 1.7, 1.7, 1.9]}, "highest_power_factor_over_relaxation_time_1e10_W_per_m_K2_s": {"300 K": null, "600 K": null, "900 K": null}, "doping_at_that_power_factor_per_cm3": {"300 K": null, "600 K": null, "900 K": null}, "seebeck_coefficient_at_that_power_factor_microvolt_per_K": {"300 K": null, "600 K": null, "900 K": null}, "gap_of_these_bands_eV": 1.21}, "ground_state": {"method": "r²SCAN+rVV10", "program": "dft", "energy_above_hull_meV_per_atom": 50, "magnetic_order": "none"}, "notes_on_the_results": {"notes": ["The undoped crystal's own electrons and holes change the coefficient by 10 μV/K or more up to 10¹⁸ per cm³ at 900 K, and the second set's often at heavier doping and lower temperature too. Those values hang on the gap, and on giving electrons and holes the same relaxation time. r²SCAN usually makes a gap too narrow. HSE06 gives these bands a gap of 1.55 eV.", "The bands have a gap of 1.21 eV, against a gap of 1.25 eV without spin–orbit coupling.", "Within 0.3 eV of their top, the valence bands have maxima at the zone-boundary point k = (1, 0, 0) (one valley) and at a point near k = (0.01, 0.09, 0) (2 valleys, 0.18 eV lower). Here k is in the reciprocal axes of the conventional cell. Valleys with a barrier of under 15 meV between them count as one. Where two bands cross, the interpolation can make the crossing look like a valley.", "The sums count the calculated bands' states within 1.2 eV of the band edges, with BoltzTraP2's limit on the Fermi function's argument (fd._FD_XMAX) set to 60. For the second set, our script finds the mean squared velocity at each energy in bins of 0.005 meV, on up to eight randomly shifted k-meshes.", "BoltzTraP2 interpolated the bands from 2,398 k-points that symmetry leaves distinct, and misses further points near the edges by about 1 meV. The crystal's lattice planes lie up to 11.0 Å apart, so each k-point near a band edge was put on a line of 16 across the zone, at right angles to those planes. As a check, the sums were repeated with lines of half as many, and with a Fourier series that is smoother from one line to the next, each time with other random shifts. That changes the given tables of Seebeck coefficients and conductivities by 5% or less, with a coefficient's size taken as at least 86 μV/K and at most 500. Any that it changes by over 5%, or doesn't give, is null, as is an axis's coefficient wherever its conductivity is. So is any mass or power factor that rests on one, or itself changes by over 10%, or whose best doping isn't settled.", "The undoped values hang on the gap, and the coefficient above all on the assumption that electrons and holes have the same relaxation time. At 600 and 900 K they hold only for a perfect crystal, since a real one's defects can outnumber so few carriers. At 300 K so few carriers cross the gap that they aren't given.", "The remaining notes are on the crystal's structure and ground state.", "The crystal's relaxation moved far from the starting structure.", "Started from a learned potential's guess instead, DFT relaxes the crystal into another form, with space group C2/m and 26.08 Å³ per atom, which is 12 meV per atom lower.", "The crystal lies 50 meV per atom above another structure of this formula, one from the Materials Project in space group Pnma."]}, "run_times": {"this_property": ["r²SCAN single point, 2 runs (10 atoms): 7 s (36 k-points) and 14 s (144 k-points) on 4 vCPUs (AMD EPYC).", "r²SCAN single point with band energies (10 atoms, 36 k-points, bands at 98 k-points): 6 s on 16 vCPUs (AMD EPYC).", "r²SCAN single point with band energies, 2 runs (10 atoms, 36 k-points): 9 s (bands at 15 k-points) and 12 s (bands at 31 k-points) on 4 vCPUs (AMD EPYC).", "r²SCAN+SOC single point with band energies, 3 runs (10 atoms, 36 k-points): from 15 s (bands at 46 k-points) to 31 s (bands at 127 k-points) on 16 vCPUs (AMD EPYC), summing to 77 s.", "r²SCAN+SOC single point with band energies, 9 runs (10 atoms, 36 k-points): from 47 s to 3.3 min (both of those: bands at 237 k-points) on 16 vCPUs (Intel Xeon), summing to 16 min.", "BoltzTraP2, band interpolation and Boltzmann transport, 3 runs (10 atoms, 9 bands): from 19 s (1,210 irreducible k-points) to 46 s (2,398 irreducible k-points) on 4 vCPUs (AMD EPYC), summing to 1.7 min.", "BoltzTraP2, band interpolation and search for valleys (10 atoms, 9 bands, 276 irreducible k-points): 2 s on 4 vCPUs (Intel Xeon).", "Together these used 4.8 vCPU-hours."]}}